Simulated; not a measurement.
{"formula": "Sc2SbP", "space_group": "R-3m", "property": "plasma frequency and Fermi velocity", "method": {"name": "r²SCAN", "program": "The DFT code and BoltzTraP2 26.3.1", "known_error": "In our tests on 28 metals, its plasma frequencies missed the measured ones by 13% in the median and were mostly too high, most of all in the magnets Fe and FeSn, at 1.7 and 2.6 times the measured."}, "notes": ["BoltzTraP2 interpolated the bands from 266 irreducible k-points. The sums over the Fermi surface are at 300 K, without spin–orbit coupling. The plasma frequency is Drude's, unscreened. All electrons are taken to have one mean free path λ, which isn't calculated. Correlations that make electrons heavier are left out."], "structure": {"cell": {"a": 3.913, "c": 19.793}, "sites": [["Sc", "6c", 0, 0, 0.2403], ["Sb", "3a", 0, 0, 0], ["P", "3b", 0, 0, 0.5]], "relaxed_in": "r²SCAN", "starting_structure": "a calculated one from the Alexandria database"}, "values": {"plasma_frequency_eV": 2.99, "rms_fermi_velocity_1e5_m_per_s": 6.48, "resistivity_times_mean_free_path_1e-16_ohm_m2": 36.0, "lowest_plasma_frequency_eV": 2.62, "highest_plasma_frequency_eV": 3.16, "resistivity_times_mean_free_path_along_best_axis_1e-16_ohm_m2": 33.0, "resistivity_times_mean_free_path_along_worst_axis_1e-16_ohm_m2": 44.1}, "ground_state": {"method": "r²SCAN", "program": "dft", "energy_above_hull_meV_per_atom": 35, "magnetic_order": "none"}, "notes_on_the_results": {"notes": ["The plasma frequency is 3.16 eV in the ab plane and 2.62 along c, with a root mean square of 2.99. On their own k-mesh, these sums have 0.18 states per eV and atom at the Fermi level.", "The resistivity times λ is 33.0 × 10⁻¹⁶ Ω m² in the ab plane and 44.1 along c, with a harmonic mean of 36.0."]}, "run_times": {"this_property": ["r²SCAN single point with band energies, 3 runs (4 atoms, 500 k-points): from 7 s (bands at 266 k-points) to 14 s (bands at 320 k-points) on 4 vCPUs (Intel Xeon), summing to 30 s.", "BoltzTraP2, band interpolation and Boltzmann transport, 2 runs (4 atoms, 4 bands): 5 s (98 irreducible k-points) and 5 s (266 irreducible k-points) on 4 vCPUs (AMD EPYC).", "Together these used 2.7 vCPU-minutes."]}}